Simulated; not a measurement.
{"formula": "MgCPH6Cl3", "space_group": "P1", "property": "orbital make-up of the electronic states", "method": {"name": "r²SCAN+rVV10, with Löwdin's projections of the states", "program": "our DFT code", "known_error": "In our tests on 61 crystals, our DFT code and VASP agreed within 0.05 eV on a centre and 1 point on a share nine times in ten, but another choice of orbitals often changes a share by 10 to 60% of itself, and typically moves a centre by 0.1 eV, or by 0.3 for an early metal's d and 0.7 for a metal's p."}, "notes": ["Our DFT code projects the states on free atoms' orbitals, made orthogonal by Löwdin's method, and our own script averages over energy, so counts and shares are approximate.", "A shell's centre is the mean energy of the middle 80% of its filled states, over all its element's atoms, and its marks are the means around their 10% and 90% points. Its count includes its share of the bonds, so a formally empty shell has one too.", "Energies are from the valence-band top, and states are counted down to −12 eV, or −17 for C 2p, P 3p and Cl 3p. A shell may have gaps between its marks, so its centre is a mean and needn't be a level. Weight in a distant band can pull a mark far out, and the centre too.", "The shares of the highest filled and the lowest empty state are means over any states that are degenerate with them. Those within 0.3 eV can differ, since a flatter band nearby can outweigh that state.", "The remaining notes are on the crystal's structure and ground state.", "The gap in r²SCAN+rVV10 is typically 20 to 30% too narrow, by our tests."], "caution": "Some of these results are doubtful; see the notes after them.", "values": {"filled_shells": {"C 2p": {"electrons_per_atom": 3.6, "centre_eV": null, "lower_mark_eV": null, "upper_mark_eV": -3.1}, "P 3p": {"electrons_per_atom": 2.9, "centre_eV": null, "lower_mark_eV": null, "upper_mark_eV": -2.9}, "H 1s": {"electrons_per_atom": 0.7, "centre_eV": -4.91, "lower_mark_eV": -9.8, "upper_mark_eV": -3.4}, "Cl 3p": {"electrons_per_atom": 5.8, "centre_eV": -1.05, "lower_mark_eV": -2.6, "upper_mark_eV": -0.3}}, "shares_within_0.3_eV_of_the_valence_band_top_percent": {"Cl 3p": 97, "P 3p": 1, "C 2p": 1, "the rest": 1}, "shares_within_0.3_eV_of_the_conduction_band_bottom_percent": {"H 1s": 32, "P 3p": 21, "Cl 3p": 2, "C 2p": 1, "the rest": 45}, "shares_of_the_highest_filled_state_percent": {"Cl 3p": 98, "C 2p": 1, "H 1s": 1, "P 3p": 1}, "shares_of_the_lowest_empty_state_percent": {"H 1s": 32, "P 3p": 18, "Cl 3p": 1, "the rest": 48}}, "structure": {"cell": {"a": 6.273, "b": 7.522, "c": 8.333, "alpha": 62.39, "beta": 93.49, "gamma": 93.46}, "sites": [["Mg", "1a", 0, 0, 0], ["Mg", "1a", 0.504, 0, 0.0014], ["C", "1a", 0.2271, 0.6511, 0.5326], ["C", "1a", 0.8538, 0.3127, 0.3075], ["P", "1a", 0.2155, 0.646, 0.7478], ["P", "1a", 0.6182, 0.2854, 0.4263], ["H", "1a", 0.0216, 0.7173, 0.7652], ["H", "1a", 0.1033, 0.551, 0.5188], ["H", "1a", 0.2051, 0.8041, 0.4261], ["H", "1a", 0.2414, 0.4528, 0.8922], ["H", "1a", 0.3808, 0.7704, 0.7639], ["H", "1a", 0.3839, 0.6033, 0.522], ["H", "1a", 0.4671, 0.4258, 0.3165], ["H", "1a", 0.5227, 0.095, 0.4824], ["H", "1a", 0.6647, 0.3115, 0.5811], ["H", "1a", 0.8142, 0.2885, 0.1896], ["H", "1a", 0.922, 0.4643, 0.2634], ["H", "1a", 0.9672, 0.2026, 0.3982], ["Cl", "1a", 0.2406, 0.7089, 0.1065], ["Cl", "1a", 0.2416, 0.1491, 0.7341], ["Cl", "1a", 0.2757, 0.1384, 0.1482], ["Cl", "1a", 0.7325, 0.8665, 0.8462], ["Cl", "1a", 0.759, 0.8426, 0.2631], ["Cl", "1a", 0.7643, 0.298, 0.8776]], "relaxed_in": "r²SCAN+rVV10", "starting_structure": "a calculated one from the Alexandria database"}, "ground_state": {"method": "r²SCAN+rVV10", "program": "our DFT code", "energy_above_hull_meV_per_atom": 0, "magnetic_order": "none"}, "notes_on_the_results": {"notes": ["Part of C 2p lies far down, among the s bands, which pull its lower mark down to −6.1 eV, and can pull its centre too, which comes out at −4.17 eV, so neither is given as a value.", "Part of P 3p lies far down, among the s bands, which pull its lower mark down to −7.3 eV, and can pull its centre too, which comes out at −4.70 eV, so neither is given as a value.", "The rest of the states lies in shells that aren't named, such as most elements' outer s, or in no orbital, as between the atoms. At the conduction-band bottom it is so large that the named shells are a poor description. Most metals' empty p shells aren't projected on, so their neighbours' counts and shares take in part of that weight.", "The remaining notes are on the crystal's structure and ground state.", "The crystal's relaxation began in space group P1 with 48 atoms in the primitive cell, and ended within 0.03 Å of a smaller cell in that group."]}, "run_times": {"this_property": ["Our DFT code, r²SCAN+rVV10 single point with density of states (24 atoms, 4×4×4 k-mesh, 648-point k-mesh for the density of states): 95 s on 16 vCPUs (Intel Xeon)."]}}